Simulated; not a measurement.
{"formula": "La3CuAl4", "space_group": "Pmmn", "property": "relaxed structure and formation energy", "method": {"name": "r²SCAN", "program": "dft", "known_error": "On alloys and other crystals with few anions or none in our tests, it missed measured formation enthalpies by 0.05 eV per atom and volumes by 1.5% on average. Its competing phases and elements may have used any of our builds. Put on one zero, their energies agreed within 0.13 meV per atom in nine of ten, but about one magnetic run in fifty ended in another state."}, "notes": ["A learned potential took the relaxation's first steps, and DFT finished it. No distortion of lower symmetry was looked for, except any that an order of spins or orbitals brings, so the crystal may be unstable against one.", "The hull is built from a list of measured and predicted phases of these elements, in the same method. Most of those were relaxed by a learned potential and then loosely by DFT, which in a few left the potential's cell as it was.", "In our tests the cohesive energies of 22 transition metals missed by 0.4 eV per atom on average, and a compound carries its elements' errors in proportion.", "The states at the Fermi level are averaged over about 0.1 eV.", "A label such as La1 counts that element's sites, in the structure's order.", "The formation energy is relative to double hcp La, fcc Cu and fcc Al.", "Our list of phases has no other structure of this formula, so none was compared."], "values": {"formation_energy_eV_per_atom": -0.411, "energy_above_hull_meV_per_atom": 62, "cohesive_energy_eV_per_atom": 4.17, "band_gap_eV": 0.0, "states_at_fermi_level_per_eV_per_atom": 0.63, "unenhanced_sommerfeld_coefficient_mJ_per_K2_per_mol_of_atoms": 1.49, "density_g_per_cm3": 4.9, "volume_Å3_per_atom": 24.89, "magnetic_order": "none", "dimensions_of_bonding": 3, "is_polar": false, "nearest_neighbours_Å": {"Cu–Al": 2.55, "La–Cu": 2.94}, "neighbours": {"La1": "2 Cu at 3.00 Å, 8 Al (2 at 3.25, 2 at 3.40 and 4 at 3.46 Å) and 2 La at 3.64 Å", "La2": "1 Cu at 2.94 Å, 8 Al at 3.25 to 3.42 Å and 3 La (2 at 3.62 and 1 at 3.64 Å)", "Cu": "4 Al at 2.55 Å and 4 La (2 at 2.94 and 2 at 3.00 Å)", "Al1": "1 Cu at 2.55 Å, 3 Al (2 at 2.75 and 1 at 2.87 Å) and 6 La at 3.25 to 3.46 Å", "Al2": "1 Cu at 2.55 Å, 4 Al (2 at 2.75, 1 at 2.82 and 1 at 2.94 Å) and 6 La at 3.25 to 3.42 Å"}, "lowest_mixture_of_other_formulas": [{"formula": "LaAl", "space_group": "Cmcm", "share_of_atoms": 0.571, "formation_energy_eV_per_atom": -0.466, "structure_is_from": "the Materials Project"}, {"formula": "La2Cu5Al5", "space_group": "Pmmm", "share_of_atoms": 0.214, "formation_energy_eV_per_atom": -0.451, "structure_is_from": "Alexandria"}, {"formula": "La3Cu2Al7", "space_group": "R-3m", "share_of_atoms": 0.214, "formation_energy_eV_per_atom": -0.514, "structure_is_by_analogy": true}], "energy_above_that_mixture_meV_per_atom": 62}, "structure": {"origin_choice": 2, "cell": {"a": 5.754, "b": 11.484, "c": 6.027}, "sites": [["La", "2a", 0.25, 0.25, 0.0415], ["La", "4e", 0.25, 0.5041, 0.6814], ["Cu", "2b", 0.25, 0.75, 0.819], ["Al", "4e", 0.25, 0.6252, 0.1692], ["Al", "4f", 0.0052, 0.25, 0.5276]], "relaxed_in": "r²SCAN", "before_relaxation": {"source": "a calculated one from the Alexandria database", "space_group": "Pmmn", "origin_choice": 2, "cell": {"a": 5.772, "b": 11.381, "c": 6.049}, "sites": [["La", "2a", 0.25, 0.25, 0.0446], ["La", "4e", 0.25, 0.5032, 0.682], ["Cu", "2b", 0.25, 0.75, 0.8198], ["Al", "4e", 0.25, 0.6213, 0.1692], ["Al", "4f", 0.0066, 0.25, 0.5297]]}}, "notes_on_the_results": {"notes": ["No lower state came from starting with parallel or opposed spins."]}, "run_times": {"relaxation_and_ground_state": ["The learned potential PET-MAD, first guess at the structure, which DFT may not use (16 atoms): 10 s on 4 vCPUs (AMD EPYC).", "r²SCAN single point, 3 runs (16 atoms): from 16 s (108 k-points, light settings) to 41 s (24 k-points, spin-polarised) on 4 vCPUs (Intel Xeon), summing to 74 s.", "r²SCAN single point, 9 runs: from 11 s (16 atoms, 90 k-points, spin-polarised, light settings) to 51 s (32 atoms, 54 k-points, spin-polarised, light settings) on 16 vCPUs, summing to 3.0 min.", "r²SCAN relaxation (16 atoms, 100 k-points, 5 steps): 14 s on 16 vCPUs (AMD EPYC).", "r²SCAN single point with band energies (16 atoms, 144 k-points, bands at 135 k-points): 21 s on 16 vCPUs (AMD EPYC).", "Together these used 63 vCPU-minutes."]}}